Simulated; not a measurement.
{"step": "SiF2* → SiF* + F*", "face": "MnP-type RhSi(011)", "about": "Part of a network of reactions for the thermal atomic layer deposition of RhSi on itself. The slab was cut from the crystal at rev-vdW-DF2's lattice (a = 5.570, b = 3.107, c = 6.393 Å), and is 7.0 Å thick, with its lowest 50% of atoms held and Si outermost. In rev-vdW-DF2 it had the lowest surface energy of 38 endings of 9 low-index faces that aren't polar, each in its smallest cell, at chemical potentials midway between those of the film's equilibria with its two neighbouring solids. In rev-vdW-DF2's tests of this slab with Cl, CO and an adatom, a finer k-mesh than the energies' moved an energy of adsorption by up to 0.02 eV (1.2%), and more held layers by 0.05 eV (3.8%), where the percentages are of those energies' mean size. The film is taken to be this form of the crystal, though it may grow in another, or be amorphous.", "method": "Plane-wave PAW DFT in our DFT code. rev-vdW-DF2 made the structures and vibrations, from starts that learned potentials proposed, and r²SCAN+rVV10, optB88-vdW and RPBE are single points on those structures. optB88-vdW is close kin to rev-vdW-DF2, so their agreement shows little, and RPBE has no dispersion, so it binds large fragments too weakly. A star marks what is adsorbed. Each fragment is alone in its cell on a clean face, where a film that grows is crowded and rough. Energies are electronic, with no zero-point energy unless they say so. The slab is Rh48Si48, with its lowest 48 atoms held, in a cell of 1.58 nm² by 22.5 Å, with a dipole correction. Its k-mesh is 2×2 shifted for structures and 2×2 shifted for energies, which are extrapolated from a Gaussian smearing of 0.2 eV. Each energy had a search for lower electronic states. rev-vdW-DF2's also tested for a magnet, and the other methods have spin only where it found one. Wavenumbers are with the slab held still, so by the reduced mass the stretch of a bond to one of its atoms is too low, by up to about half where that atom is much the lighter. Reactants and products are each at their lowest found, and apart, from runs that aren't among those timed here. Free molecules and solids were relaxed in rev-vdW-DF2 too, in cells and meshes of their own, and each method has one cutoff for them and the slab. Atoms count as bonded within 1.22 times the sum of their covalent radii plus 0.1 Å, and hollows of different stacking aren't told apart.", "search": "The learned potential PET-MAD began 18 scans and 40 guesses with the bonds half made, and refined the lowest, which it also tried at 24 other places. Another learned potential climbed from 32 copies of the lowest tops. DFT tried 3 of the lowest paths, and a lower one may exist. Moves between sites and conformers are taken to be faster than the step. One calculator jumped between all these structures, which is the likely cause of any warning on its trajectory's energy.", "known_errors": ["Against 15 barriers of small molecules on Ru, Rh, Ir and NiAl, derived from measurements (three are those of functionals that match molecular beams, one of them RPBE), the mean absolute error was 0.41 eV (46% of the mean size) in rev-vdW-DF2, 0.50 (55%) in r²SCAN+rVV10, 0.35 (39%) in optB88-vdW and 0.16 (18%) in RPBE. On average rev-vdW-DF2 put the 7 from the gas 0.56 eV (77%) too low, the 5 splittings on the surface 0.29 eV (31%) too low and the 3 recombinations 0.28 eV (22%) too high. In rev-vdW-DF2, 29 differences between them of over 0.2 eV (0.87 on average) were 58% off, and 86% had the right sign. So rev-vdW-DF2 missed our pass mark (0.2 eV and 25%, with differences under 50% off and 85% right in sign). RPBE met it. Trends between faces are barely tested. No measured case had a halogen, a precursor or a large ligand, or was on Mo or a silicide.", "A random 162 steps were searched again on PET-MAD alone, about three times as hard and from another seed. In rev-vdW-DF2 its top was over 0.1 eV lower (about 14% of a typical barrier) in 24, and that much higher in 11. Only 10 of the lower ones were converged saddles that lead to the products, and those were at most 0.5 eV lower.", "As a test of the program alone, VASP made r²SCAN+rVV10 single points on the same structures for 1099 steps of smaller fragments without spin. Its barriers differed from our DFT code's by a mean 0.004 eV (0.6% of their mean size), and by at most 0.03."], "outcome": "The top is a saddle that was converged on DFT's forces, with a negative curvature along its mode. DFT relaxations from its two sides gave the structures before and after it. Those could stop at 0.05 eV/Å, so either may be a shelf and no true minimum.", "top_above_the_reactants_eV": {"rev-vdW-DF2": 0.49, "r²SCAN+rVV10": 0.58, "optB88-vdW": 0.49, "RPBE": 0.51, "range": "0.09 eV, 17% of their mean size (0.09 eV without RPBE)"}, "top_above_the_free_molecule_eV": {"rev-vdW-DF2": -2.0, "r²SCAN+rVV10": -2.36, "optB88-vdW": -1.94, "RPBE": -1.43, "range": "0.93 eV, 48% of their mean size (0.42 eV without RPBE)", "signs": "agree"}, "reaction_energy_eV": {"rev-vdW-DF2": 0.12, "r²SCAN+rVV10": 0.19, "optB88-vdW": 0.12, "RPBE": -0.07, "range": "0.26 eV, 208% of their mean size (0.07 eV without RPBE)", "signs": "differ, but only by RPBE's"}, "rates": {"about": "By transition-state theory, at kT/h over the highest in free energy of the top and the two sides, with no tunnelling, diffusion or count of equivalent paths. Where two fragments meet, a constant is per site, and is to be multiplied by both coverages. The adsorbate's atoms vibrate harmonically on a rigid slab, with imaginary modes and those under 50 cm⁻¹ raised to that, which understates the entropy of what is loosely bound.", "°C": [200, 300, 400], "forward": {"rev-vdW-DF2_zero_point_change_to_the_top_eV": -0.03, "rev-vdW-DF2_prefactor_over_the_top_at_300_°C_per_s": "2.8e+12", "log10_rate_constant_per_s": {"rev-vdW-DF2": [7.6, 8.4, 9.1], "r²SCAN+rVV10": [6.5, 7.6, 8.3], "optB88-vdW": [7.5, 8.4, 9.1], "RPBE": [7.3, 8.3, 8.9], "range": [1.1, 0.8, 0.8], "range_without_RPBE": [1.1, 0.8, 0.8]}}, "backward": {"rev-vdW-DF2_zero_point_change_to_the_top_eV": -0.01, "rev-vdW-DF2_prefactor_over_the_top_at_300_°C_per_s": "2.5e+12", "log10_rate_constant_per_s": {"rev-vdW-DF2": [8.6, 9.3, 9.7], "r²SCAN+rVV10": [8.3, 9.0, 9.5], "optB88-vdW": [8.6, 9.3, 9.7], "RPBE": [6.4, 7.4, 8.2], "range": [2.2, 1.9, 1.5], "range_without_RPBE": [0.3, 0.3, 0.2]}}, "from_the_gas": {"about": "Of an ideal gas that is trapped at every collision, and then either leaves or takes this step, on 15 sites a nm².", "collisions_per_site_and_s_at_10_Pa": [9900.0, 9000.0, 8300.0], "log10_chance_per_collision": {"rev-vdW-DF2": [0.0, 0.0, 0.0], "r²SCAN+rVV10": [0.0, 0.0, 0.0], "optB88-vdW": [0.0, 0.0, 0.0], "RPBE": [0.0, 0.0, 0.0], "range": [0.0, 0.0, 0.0], "range_without_RPBE": [0.0, 0.0, 0.0]}}}, "in_rev-vdW-DF2": {"apart": {"SiF2*": "Si to 2 Rh", "F*": "F to 1 Si", "SiF*": "Si to 3 Rh and 2 Si"}, "along_the_path": {"before": {"eV_against_the_top_on_the_structures_mesh": -0.47, "parting_F1–Si2_Å": 1.61, "bonded": "Si to 2 Rh"}, "top": {"eV_against_the_top_on_the_structures_mesh": 0.0, "parting_F1–Si2_Å": 2.29, "bonded": "F to 1 Si; Si to 2 Rh"}, "after": {"eV_against_the_top_on_the_structures_mesh": -0.05, "parting_F1–Si2_Å": 2.97, "bonded": "F to 1 Si; Si to 2 Rh"}}, "at_the_top": {"bonds_to_the_slab_Å": {"F1–Si(s)": [1.72], "Si2–Rh(s)": [2.28, 2.29]}, "own_bonds_Å": {"F1–Si2": 2.29, "Si2–F3": 1.6}, "bader_charge_e": -0.1, "bader_charges_e": {"F1": -0.87, "Si2": 1.62, "F3": -0.85}, "work_function_eV": {"clean": 4.84, "with_it": 4.98}, "d_band_centre_of_the_bonded_atoms_when_clean_eV": -2.06, "largest_move_of_a_slab_atom_Å": 0.21, "wavenumbers_cm-1": "92i 85 113 164 181 264 280 491 869", "structure_Å": "F1 0.00 0.00 1.78; Si2 2.16 0.52 1.25; F3 2.31 1.17 2.70; Si(s) -0.56 0.21 0.18; Rh(s) 1.42 1.43 -0.71; Rh(s) 3.42 -0.54 -0.33"}}, "notes": ["No barrier was sought between the gas and its adsorbed state."], "run_times": ["a search for a fragment's poses with the learned potential PET-MAD (99 atoms): 377 s on 16 vCPUs (AMD EPYC).", "a search for a step's saddles with the learned potential PET-MAD (99 atoms): 905 s on 16 vCPUs (AMD EPYC).", "rev-vdW-DF2 search for a saddle and its ends in our DFT code, with the learned potential PET-MAD choosing the steps (99 atoms): 637 s on 16 vCPUs (AMD EPYC).", "rev-vdW-DF2 relaxation of a slab in our DFT code (96 atoms): 34 s on 16 vCPUs (AMD EPYC).", "rev-vdW-DF2 single point on a slab in our DFT code, with a search for lower electronic states, 3 runs (96 to 99 atoms): 20 to 224 s each on 16 vCPUs (AMD EPYC).", "r²SCAN+rVV10 single point on a slab in our DFT code, with a search for lower electronic states, 2 runs (96 to 99 atoms): 98 to 214 s each on 16 vCPUs (AMD EPYC, Intel Xeon).", "optB88-vdW single point on a slab in our DFT code, with a search for lower electronic states, 2 runs (96 to 99 atoms): 29 to 34 s each on 16 vCPUs (AMD EPYC).", "RPBE single point on a slab in our DFT code, with a search for lower electronic states, 2 runs (96 to 99 atoms): 19 to 32 s each on 16 vCPUs (AMD EPYC).", "searches for saddles and their ends with a learned potential, and not DFT (99 atoms): 13 s on one shared H100.", "rev-vdW-DF2 force constants of an adsorbate by finite differences in our DFT code (99 atoms): 270 s on 16 vCPUs (AMD EPYC)."]}